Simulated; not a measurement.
{"formula": "Zr4FeCo3", "space_group": "I4/mmm", "property": "magnetic ground state among collinear orders", "method": {"name": "r²SCAN", "program": "dft", "known_error": "On metals of V to Ni other than oxides and halides in our tests, it told rightly whether a magnet has a net moment or is an antiferromagnet in 82 of 96, made strong magnets' net moments 14% too large on average, and gave moments to 13 of 22 that have no magnetic order. Its competing phases and elements may have used any of our builds. Put on one zero, their energies agreed within 0.13 meV per atom in nine of ten, but about one magnetic run in fifty ended in another state."}, "notes": ["The moments are spins alone, and a site's is that within a sphere whose radius is about 0.4 of its atom's shortest bond.", "A label such as Co1 counts that element's sites, in the structure's order.", "The polarisation is averaged over about 0.1 eV.", "Moments that are too large can reverse the polarisation's sign, as they do in iron.", "r²SCAN puts the magnetic metals Cr, Fe and Co too low in energy beside many of their compounds, so one that has been made can seem unstable, most of all where that element is among its competing phases.", "In our tests r²SCAN made most magnetic metals' net moments too large, a few by over half. A weak moment can be several times too large, and even a large one may not be real."], "caution": "Some of these results are doubtful; see the notes after them.", "structure": {"cell": {"a": 4.533, "c": 12.812}, "sites": [["Zr", "8g", 0, 0.5, 0.1243], ["Fe", "2a", 0, 0, 0], ["Co", "2b", 0, 0, 0.5], ["Co", "4e", 0, 0, 0.2509]], "relaxed_in": "r²SCAN", "starting_structure": "a calculated one from the Alexandria database"}, "values": {"magnetic_order": "ferromagnetic", "kind_of_order_is_decided_in_this_method": true, "net_moment_μB_per_formula_unit": 3.23, "magnetisation_T": 0.29, "site_moments_μB": {"Zr": -0.31, "Fe": 1.55, "Co1": 1.46, "Co2": 1.45}, "spin_polarisation_at_fermi_level_percent": 58, "list_of_orders": [{"order": "parallel spins", "energy_meV_per_magnetic_atom": 0}, {"order": "spins opposed in half of the Co1–Co2 pairs at 3.19 Å, none of the Co1–Fe pairs at 3.21 Å and none of the Co2–Co2 pairs at 3.21 Å", "energy_meV_per_magnetic_atom": 37}, {"order": "spins opposed in all of the Co1–Co2 pairs at 3.19 Å, none of the Co1–Fe pairs at 3.21 Å and none of the Co2–Co2 pairs at 3.21 Å", "energy_meV_per_magnetic_atom": 60}]}, "ground_state": {"method": "r²SCAN", "program": "dft", "energy_above_hull_meV_per_atom": 21}, "notes_on_the_results": {"notes": ["By their coarse meshes of k-points, the list's energies can be several meV off.", "The opposed moments on Zr are too small to count in the order's name, and over 0.5 μB they would make it ferrimagnetic.", "This is the lowest state found from 20 collinear starts. The list's distances and energies, per Fe or Co atom, are from rougher runs with fewer k-points, on the structure relaxed from parallel spins. With the two compared states relaxed and with the full k-points, the best other state lies 27 meV per Fe or Co atom higher. The list leaves out further states, from +66 up."]}}